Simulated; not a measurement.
{"formula": "Ba4SnAs4", "space_group": "P4_2/nmc", "property": "Mössbauer parameters", "of": {"nucleus": "119Sn"}, "method": {"name": "r²SCAN+rVV10", "program": "dft", "known_error": "In our tests its isomer shifts missed 27 measured ones by 0.12 mm/s on average, and its splittings were typically a quarter off, and too large for tin(II)."}, "notes": ["The parameters are for atoms at rest. Velocities are for the γ ray of 23.87 keV. The splitting has the sign of eQVzz, for the excited level's tabulated quadrupole moment Q of −132 mb (Stone, IAEA, INDC(NDS)-0833, 2021).", "The isomer shift is against CaSnO₃ or SnO₂, from the density at the nucleus by a straight line that is fitted to the measured shifts of 27 sites. How well it ranks similar crystals hasn't been tested.", "Spin–orbit coupling is left out, which can move the gradients at and beside Sn. In our tests it moved some heavy elements' by next to nothing, and Bi's in Bi₂Se₃ by over half."], "caution": "The crystal's structure or ground state is in some doubt; see the notes after the results.", "structure": {"origin_choice": 2, "cell": {"a": 9.484, "c": 7.001}, "sites": [["Ba", "8g", 0.25, 0.0196, 0.571], ["Sn", "2a", 0.75, 0.25, 0.75], ["As", "8g", 0.25, 0.5197, 0.041]], "relaxed_in": "r²SCAN+rVV10", "starting_structure": "a calculated one from the Alexandria database"}, "values": {"sites": {"Sn": {"isomer_shift_mm_per_s": 1.73, "quadrupole_splitting_mm_per_s": -0.01, "Vzz_1e21_V_per_m2": 0.101, "asymmetry": 0, "Vzz_axis": "along c"}}}, "ground_state": {"method": "r²SCAN+rVV10", "program": "dft", "energy_above_hull_meV_per_atom": 24, "magnetic_order": "none"}, "notes_on_the_results": {"notes": ["By Löwdin's projections, Sn's valence shell holds 1.19 s and 2.33 p electrons, of which the p orbital along the axis of Vzz holds 0.77 electrons, and the two across it 0.78 each on average. These counts move charge from anions to cations, so they compare only between sites with like neighbours, and to about 0.03 electron. In our tests an imbalance of under 0.2 electron followed the gradient poorly. In a few test crystals an s electron was worth about +3.6 mm/s of shift, and a p electron −0.4.", "The remaining notes are on the crystal's structure and ground state.", "The crystal lies 24 meV per atom above another structure of this formula, one built by analogy with a form of Ba₄GeAs₄, in space group P-43n.", "In r²SCAN+rVV10, a gap as narrow as this crystal's is often half the real one, or less."]}, "run_times": {"this_property": ["r²SCAN+rVV10 single point with electric field gradients (18 atoms, 72 k-points): 39 s on 4 vCPUs (AMD EPYC).", "r²SCAN+rVV10 single point (18 atoms, 72 k-points): 56 s on 4 vCPUs (AMD EPYC).", "Together these used 6.3 vCPU-minutes."]}}